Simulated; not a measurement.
{"formula": "MgZr3Co4", "space_group": "R-3m", "property": "relaxed structure and formation energy", "method": {"name": "r²SCAN", "program": "dft", "known_error": "On magnetic metals in our tests, it missed measured formation enthalpies by 0.08 eV per atom and volumes by 2% on average. Its competing phases and elements may have used any of our builds. Put on one zero, their energies agreed within 0.13 meV per atom in nine of ten, but about one magnetic run in fifty ended in another state."}, "notes": ["A learned potential took the relaxation's first steps, and DFT finished it. No distortion of lower symmetry was looked for, except any that an order of spins or orbitals brings, so the crystal may be unstable against one.", "The hull is built from a list of measured and predicted phases of these elements, in the same method. Most of those were relaxed by a learned potential and then loosely by DFT, which in a few left the potential's cell as it was.", "In our tests the cohesive energies of 22 transition metals missed by 0.4 eV per atom on average, and a compound carries its elements' errors in proportion.", "The states at the Fermi level are averaged over about 0.1 eV.", "A label such as Zr1 counts that element's sites, in the structure's order.", "The formation energy is relative to hcp Mg, ω-Zr (lower in r²SCAN than its usual form) and ferromagnetic fcc Co (lower in r²SCAN than its usual form).", "Our list of phases has no other structure of this formula, so none was compared.", "r²SCAN puts the magnetic metals Cr, Fe and Co too low in energy beside many of their compounds, so one that has been made can seem unstable, most of all where that element is among its competing phases. In our tests, the formation energies of CoSb, Co₂P, Zr₂Co, HfCo₂, FeGe, FeSi and Cr₃Si lay about 0.1 to 0.2 eV per atom above measured ones, but those of Pt's alloys with Cr or Fe (CrPt₃, FePt, FePt₃ and Fe₃Pt) lay about as far below.", "r²SCAN can give a metal moments that are too large, or that the real one lacks, and can choose the wrong order."], "values": {"formation_energy_eV_per_atom": -0.24, "energy_above_hull_meV_per_atom": 12, "cohesive_energy_eV_per_atom": 4.95, "band_gap_eV": 0.0, "states_at_fermi_level_per_eV_per_atom": 0.38, "unenhanced_sommerfeld_coefficient_mJ_per_K2_per_mol_of_atoms": 0.9, "density_g_per_cm3": 7.06, "volume_Å3_per_atom": 15.7, "magnetic_order": "ferromagnetic", "kind_of_order_is_decided_in_this_method": true, "net_moment_μB_per_formula_unit": 2.35, "dimensions_of_bonding": 3, "is_polar": false, "nearest_neighbours_Å": {"Zr–Co": 2.66, "Mg–Co": 2.76}, "neighbours": {"Mg": "8 Co (6 at 2.76 and 2 at 2.79 Å) and 6 Zr at 3.09 Å", "Zr1": "8 Co (2 at 2.66 and 6 at 2.71 Å) and 6 Zr at 3.23 Å", "Zr2": "8 Co at 2.67 to 2.80 Å, 3 Mg at 3.09 Å and 3 Zr at 3.23 Å", "Co1": "7 Zr (3 at 2.71, 3 at 2.79 and 1 at 2.80 Å), 1 Mg at 2.79 Å and 6 Co (3 at 3.09 and 3 at 3.15 Å)", "Co2": "5 Zr (1 at 2.66, 3 at 2.67 and 1 at 2.69 Å), 3 Mg at 2.76 Å and 6 Co (3 at 3.15 and 3 at 3.24 Å)"}, "lowest_mixture_of_other_formulas": [{"formula": "ZrCo", "space_group": "Pm-3m", "share_of_atoms": 0.662, "formation_energy_eV_per_atom": -0.318, "structure_is_from": "the Materials Project"}, {"formula": "Zr6Co23", "space_group": "Fm-3m", "share_of_atoms": 0.213, "formation_energy_eV_per_atom": -0.195, "structure_is_from": "the Materials Project"}, {"formula": "Mg", "share_of_atoms": 0.125}], "energy_above_that_mixture_meV_per_atom": 12}, "structure": {"cell": {"a": 4.459, "c": 21.884}, "sites": [["Mg", "3a", 0, 0, 0], ["Zr", "3b", 0, 0, 0.5], ["Zr", "6c", 0, 0, 0.2555], ["Co", "6c", 0, 0, 0.1276], ["Co", "6c", 0, 0, 0.3783]], "relaxed_in": "r²SCAN", "before_relaxation": {"source": "a guess, made by putting other elements into a known structure and scaling its cell", "space_group": "R-3m", "cell": {"a": 4.435, "c": 21.693}, "sites": [["Mg", "3a", 0, 0, 0], ["Zr", "3b", 0, 0, 0.5], ["Zr", "6c", 0, 0, 0.2527], ["Co", "6c", 0, 0, 0.1296], ["Co", "6c", 0, 0, 0.3804]]}}, "run_times": {"relaxation_and_ground_state": ["The learned potential PET-OMat, first guess at the structure, which DFT may not use (8 atoms): 11 s on 4 vCPUs (AMD EPYC).", "r²SCAN single point, 11 runs: from 7 s (8 atoms, 256 k-points, light settings) to 28 s (16 atoms, 128 k-points, spin-polarised, light settings) on 4 vCPUs (AMD EPYC), summing to 3.1 min.", "r²SCAN single point, 10 runs (spin-polarised): from 9 s (16 atoms, 128 k-points, light settings) to 39 s (16 atoms, 336 k-points) on 16 vCPUs (AMD EPYC), summing to 3.0 min.", "r²SCAN relaxation, 3 runs (spin-polarised, 5 steps): from 12 s (8 atoms, 338 k-points) to 45 s (16 atoms, 160 k-points) on 16 vCPUs (AMD EPYC), summing to 90 s.", "r²SCAN single point with band energies (8 atoms, 864 k-points, bands at 180 k-points, spin-polarised): 21 s on 16 vCPUs (AMD EPYC).", "Together these used 90 vCPU-minutes."]}}